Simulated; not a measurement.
{"formula": "Yb3TlN", "space_group": "Pm-3m", "property": "optical response and colour of a metal", "method": {"name": "r²SCAN", "program": "dft", "known_error": "In our tests on 21 metals, its reflectance near 633 nm missed the measured one by 4 percentage points in the median, but by 19 to 28 in copper, TiN and AuAl₂, and in an earlier test by 38 in VN."}, "notes": ["The spectrum is that of independent particles, without local fields or spin–orbit coupling. The free electrons' damping isn't calculated, but taken as 0.1 eV. The transitions between bands are smeared by 0.1 eV, and their lifetimes, which would smooth peaks and dips, are left out.", "A reflectance is a flat surface's at normal incidence, and the colour is that of its mirror reflection in daylight. They and ε are means over polarisations. The film is free-standing and has that mean ε, and the sunlight is AM1.5G. The sphere is far smaller than the wavelength, and a value for a range is a mean over photon energy.", "These are the figures of the magnetic order that is given, and can change much with that order. The plasma energy and colour can be far off if the moments are false. Correlation, which makes the electrons of a narrow f band heavier, is left out, so the real plasma energies are probably lower. r²SCAN misplaces the f levels of Yb, so the transitions from or to them are unreliable.", "The lowest plasmon is taken as the first energy at which ε₁ rises through zero with an ε₂ under 2, or under 5 if that zero is sharp. The strongest peak of energy loss can lie far higher. Over 8 eV ε₁ often grazes zero, so the plasmon can be many eV wide, and another zero could have counted. Its energy hasn't been tested against measurement.", "The remaining notes are on the crystal's structure and ground state.", "r²SCAN binds trivalent Yb too weakly, by about 0.6 eV for each Yb atom beyond its usual error, and divalent YbCl₂ by 0.4, in our tests against measurement. It also puts Yb's filled 4f levels too high, which narrows the gap of a compound of divalent Yb or closes it."], "caution": "The crystal's structure or ground state is in some doubt; see the notes after the results.", "values": {"unscreened_plasma_energy_of_free_electrons_eV": 2.13, "lowest_plasmon_eV": 8.71, "interband_onset_eV": null, "reflectance_percent": {"450 nm": 37, "550 nm": 33, "633 nm": 34, "650 nm": 34}, "permittivity_at_633_nm": {"ε1": 7.0, "ε2": 8.8}, "interband_ε2": {"0.5 eV": 45, "0.75 eV": 20, "1 eV": 9.1, "1.25 eV": 6.4, "1.5 eV": 6.9, "2 eV": 8.8, "3 eV": 13, "5 eV": 5.8}, "colour_CIELAB": {"L*": 65, "a*": 2, "b*": -5, "C*": 5}, "sunlight_absorbed_by_an_opaque_piece_percent": 60, "daylight_through_a_10_nm_film_percent": 43, "absorption_of_a_small_sphere_in_water_um2_per_um3": {"400 to 700 nm": 12, "700 to 1350 nm": 10}, "mean_interband_ε2_from_800_to_2500_nm": 14}, "structure": {"cell": {"a": 4.793}, "sites": [["Yb", "3c", 0, 0.5, 0.5], ["Tl", "1a", 0, 0, 0], ["N", "1b", 0.5, 0.5, 0.5]], "relaxed_in": "r²SCAN", "starting_structure": "a calculated one from the Alexandria database"}, "ground_state": {"method": "r²SCAN", "program": "dft", "energy_above_hull_meV_per_atom": 0, "magnetic_order": "ferromagnetic"}, "notes_on_the_results": {"notes": ["The mean ε₁ first rises through zero at 1.19 eV, but with an ε₂ of 7.4 that is too damped to count as a plasmon. The lowest zero that is sharp, or has little loss, is the plasmon at 8.71 eV.", "Up to 8 eV, the mean ε₂ of the transitions between bands has a local peak of 13 at 3.2 eV. It is already over 1 at 0.3 eV, the lowest energy that is looked at, so no onset is given. A clear window, in which it stays under 1 just above the plasmon, is looked for only where the plasmon lies under 5 eV.", "Between 0.5 and 5 eV, a small sphere of it in water absorbs with its most prominent peak at 1.20 eV, where its cross-section for each volume is 14 μm² per μm³ and ε is 0.13 + 7.3i. By 5 eV that cross-section has risen further, to 82. The sphere's plasmon needs ε₁ near −3.5 and a small ε₂.", "The remaining notes are on the crystal's structure and ground state.", "DFT often gives a metal weak moments that the real one lacks, so this one's may not be real.", "Spin–orbit coupling takes the ground state's density of states at the Fermi level from 2.39 to 3.85 per eV per atom. So large a change may come from a sharp peak, and is then unreliable.", "Spin–orbit coupling takes the ground state's largest spin moment from 0.43 to 0.29 μB."]}, "run_times": {"this_property": ["r²SCAN single point with independent-particle optics (5 atoms, 864 k-points, 47 empty bands, k·p interpolation between the k-points, spin-polarised): 8.1 min on 4 vCPUs (Intel Xeon)."]}}